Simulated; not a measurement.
{"formula": "CuC2O2N2H10Cl2", "space_group": "P-1", "property": "Bader charges", "method": {"name": "r²SCAN+rVV10, with Bader's analysis of the density", "program": "our DFT code", "known_error": "In our tests on over 100 crystals, our DFT code's and VASP's mean charges of an element differed by 0.01 e in the median, and by about 0.3 e at most, in perchlorates, where our DFT code's match a calculation with all the electrons."}, "notes": ["Sites are numbered by element in the order of the structure's list, and are given only where an element's atoms differ by 0.05 e or more.", "A Bader charge is not an oxidation state: in a salt it's usually smaller, and in an alloy it also counts how the atoms share the space.", "Our own script averages the atoms' charges, and gives any maximum of the density on a bond between two like atoms of a non-metal or metalloid to those atoms.", "The remaining notes are on the crystal's structure and ground state.", "Without a U, the gap in r²SCAN+rVV10 of a compound with moments on an open d shell can be several times too narrow.", "r²SCAN+rVV10 can choose the wrong magnetic order, or give one to a crystal that really has none."], "structure": {"cell": {"a": 3.737, "b": 5.561, "c": 8.627, "alpha": 99.93, "beta": 98.71, "gamma": 90.98}, "sites": [["N", "2i", 0.0082, 0.1938, 0.8265], ["H", "2i", 0.0156, 0.6238, 0.1314], ["H", "2i", 0.1035, 0.2311, 0.5422], ["H", "2i", 0.1828, 0.5333, 0.3853], ["H", "2i", 0.2594, 0.1741, 0.7922], ["H", "2i", 0.3655, 0.7871, 0.537], ["Cu", "1a", 0, 0, 0], ["C", "2i", 0.1669, 0.7284, 0.4301], ["O", "2i", 0.2524, 0.8676, 0.3142], ["Cl", "2i", 0.4593, 0.2768, 0.1359]], "relaxed_in": "r²SCAN+rVV10", "starting_structure": "a measured one from the Crystallography Open Database"}, "values": {"mean_charges_e": {"N": -0.59, "H": 0.21, "Cu": 1.05, "C": 0.4, "O": -0.75, "Cl": -0.65}, "charges_of_unlike_sites_e": {"H1": 0.43, "H2": 0.04, "H3": 0.06, "H4": 0.45, "H5": 0.09}, "mean_basin_volumes_Å3": {"N": 10.4, "H": 4.6, "Cu": 10.7, "C": 8.7, "O": 12.0, "Cl": 28.0}}, "ground_state": {"method": "r²SCAN+rVV10", "program": "our DFT code", "energy_above_hull_meV_per_atom": 370, "magnetic_order": "antiferromagnetic"}, "run_times": {"this_property": ["Our DFT code, r²SCAN+rVV10 single point with Bader charges (38 atoms, 120 k-points, spin-polarised): 45 s on 16 vCPUs (AMD EPYC)."]}}